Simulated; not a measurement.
{"formula": "Mg5Zn4Sn", "space_group": "P4/mmm", "property": "orbital make-up of the electronic states", "method": {"name": "r²SCAN, with Löwdin's projections of the states", "program": "our DFT code", "known_error": "In our tests on 61 crystals, our DFT code and VASP agreed within 0.05 eV on a centre and 1 point on a share nine times in ten, but another choice of orbitals often changes a share by 10 to 60% of itself, and typically moves a centre by 0.1 eV, or by 0.3 for an early metal's d and 0.7 for a metal's p."}, "notes": ["Our DFT code projects the states on free atoms' orbitals, made orthogonal by Löwdin's method, and our own script averages over energy, so counts and shares are approximate.", "A shell's centre is the mean energy of the middle 80% of its filled states, over all its element's atoms, and its marks are the means around their 10% and 90% points. Its count includes its share of the bonds, so a formally empty shell has one too.", "In our tests against measurement (in arXiv:1505.05245 and arXiv:2007.11150), r²SCAN put the d states of Zn and Cd 1.6 to 3.2 eV too high.", "Energies are from the Fermi level, and states are counted down to −17 eV. A shell may have gaps between its marks, so its centre is a mean and needn't be a level. Weight in a distant band can pull a mark far out, and the centre too.", "Densities of states are of both spins, and are converged to about 5%, except beside narrow peaks and in dips. Those at the Fermi level are averaged over about 0.1 eV, so beside a steep edge they take in its tail.", "These states are calculated without spin–orbit coupling, which would split Sn 5p."], "caution": "Some of these results are doubtful; see the notes after them.", "values": {"filled_shells": {"Zn 3d": {"electrons_per_atom": 10.0, "centre_eV": -7.69, "lower_mark_eV": -7.9, "upper_mark_eV": -7.5}, "Sn 5s": {"electrons_per_atom": 1.8, "centre_eV": -7.28, "lower_mark_eV": -10.1, "upper_mark_eV": -2.1}, "Sn 5p": {"electrons_per_atom": 3.4, "centre_eV": -3.26, "lower_mark_eV": -7.2, "upper_mark_eV": -0.8}}, "states_at_the_fermi_level_per_eV_per_atom": 0.38, "mean_states_per_eV_per_atom_in_ranges_from_the_fermi_level": {"−1.5 to 0 eV": 0.31, "−0.3 to 0 eV": 0.31, "0 to 0.3 eV": 0.36, "0 to 1.5 eV": 0.33}, "shares_at_the_fermi_level_percent": {"Sn 5p": 12, "Sn 5s": 3, "Zn 3d": 1, "the rest": 84}, "states_at_the_fermi_level_per_eV_per_atom_of_its_element": {"Zn 3d": 0.006, "Sn 5s": 0.098, "Sn 5p": 0.46}}, "structure": {"cell": {"a": 3.231, "c": 17.863}, "sites": [["Mg", "1a", 0, 0, 0], ["Mg", "2g", 0, 0, 0.1854], ["Mg", "2g", 0, 0, 0.3731], ["Zn", "2h", 0.5, 0.5, 0.0928], ["Zn", "2h", 0.5, 0.5, 0.2791], ["Sn", "1d", 0.5, 0.5, 0.5]], "relaxed_in": "r²SCAN", "starting_structure": "a calculated one from the Alexandria database"}, "ground_state": {"method": "r²SCAN", "program": "our DFT code", "energy_above_hull_meV_per_atom": 116, "magnetic_order": "none"}, "notes_on_the_results": {"notes": ["Within 1.5 eV of the Fermi level the density of states, per eV and atom and averaged over about 0.1 eV, is highest (0.38) at the Fermi level. Within 1.5 eV of the Fermi level it is lowest (0.27) at −0.30 eV.", "The rest of the states lies in shells that aren't named, such as most elements' outer s, or in no orbital, as between the atoms. At the Fermi level it is so large that the named shells are a poor description. Most metals' empty p shells aren't projected on, so their neighbours' counts and shares take in part of that weight."]}, "run_times": {"this_property": ["Our DFT code, r²SCAN single point with density of states (10 atoms, 363 k-points, 1,600-point k-mesh for the density of states): 16 s on 16 vCPUs (AMD EPYC)."]}}